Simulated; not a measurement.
{"formula": "YSc5Ru4", "space_group": "P4/mmm", "property": "optical response and colour of a metal", "method": {"name": "r²SCAN", "program": "dft", "known_error": "In our tests on 21 metals, its reflectance near 633 nm missed the measured one by 4 percentage points in the median, but by 19 to 28 in copper, TiN and AuAl₂, and in an earlier test by 38 in VN."}, "notes": ["The spectrum is that of independent particles, without local fields or spin–orbit coupling. The free electrons' damping isn't calculated, but taken as 0.1 eV. The transitions between bands are smeared by 0.1 eV, and their lifetimes, which would smooth peaks and dips, are left out.", "A reflectance is a flat surface's at normal incidence, and the colour is that of its mirror reflection in daylight. They and ε are means over polarisations. The film is free-standing and has that mean ε, and the sunlight is AM1.5G. The sphere is far smaller than the wavelength, and a value for a range is a mean over photon energy. The dip is the lowest clear local minimum from 390 to 750 nm, and its place is only rough.", "The lowest plasmon is taken as the first energy at which ε₁ rises through zero with an ε₂ under 2, or under 5 if that zero is sharp. The strongest peak of energy loss can lie far higher. Over 8 eV ε₁ often grazes zero, so the plasmon can be many eV wide, and another zero could have counted. Its energy hasn't been tested against measurement."], "values": {"unscreened_plasma_energy_of_free_electrons_eV": 4.55, "least_unscreened_plasma_energy_over_polarisations_eV": 4.2, "polarisation_of_plasmon_and_onset": "across c", "lowest_plasmon_eV": 11.51, "interband_onset_eV": null, "reflectance_percent": {"450 nm": 42, "550 nm": 44, "633 nm": 40, "650 nm": 41}, "permittivity_at_633_nm": {"ε1": 3.1, "ε2": 11}, "dip_in_reflectance": {"wavelength_nm": 630, "reflectance_percent": 40}, "interband_ε2": {"0.5 eV": 83, "0.75 eV": 44, "1 eV": 27, "1.25 eV": 16, "1.5 eV": 12, "2 eV": 11, "3 eV": 12, "5 eV": 11}, "colour_CIELAB": {"L*": 72, "a*": -5, "b*": 1, "C*": 5}, "sunlight_absorbed_by_an_opaque_piece_percent": 43, "daylight_through_a_10_nm_film_percent": 32, "width_of_hyperbolic_range_eV": 0.0, "absorption_of_a_small_sphere_in_water_um2_per_um3": {"400 to 700 nm": 16, "700 to 1350 nm": 7.9}, "mean_interband_ε2_from_800_to_2500_nm": 32}, "structure": {"cell": {"a": 3.227, "c": 18.047}, "sites": [["Y", "1a", 0, 0, 0], ["Sc", "1d", 0.5, 0.5, 0.5], ["Sc", "2h", 0.5, 0.5, 0.154], ["Sc", "2h", 0.5, 0.5, 0.3257], ["Ru", "2g", 0, 0, 0.2328], ["Ru", "2g", 0, 0, 0.4115]], "relaxed_in": "r²SCAN", "starting_structure": "a calculated one from the Alexandria database"}, "ground_state": {"method": "r²SCAN", "program": "dft", "energy_above_hull_meV_per_atom": 51, "magnetic_order": "none"}, "notes_on_the_results": {"notes": ["The free electrons' plasma energy is 4.55 eV (4.7 across c and 4.2 along c). The plasmon is given for light polarised across c, where the crystal conducts best. That polarisation's ε₁ first rises through zero at 1.72 eV, but with an ε₂ of 12 that is too damped to count as a plasmon. The lowest zero that is sharp, or has little loss, is the plasmon at 11.51 eV.", "Up to 8 eV, the mean ε₂ of the transitions between bands has local peaks of 15 at 2.4 eV and 18 at 4.2 eV. For light polarised across c, the ε₂ of the transitions between bands is already over 1 at 0.3 eV, the lowest energy that is looked at, so no onset is given. A clear window, in which it stays under 1 just above the plasmon, is looked for only where the plasmon lies under 5 eV.", "At 633 nm, depending on the polarisation, it reflects 41% across c and 38% along c, a contrast of 3 points.", "Between 0.5 and 5 eV, a small sphere of it in water absorbs with its most prominent peak at 1.81 eV, where its cross-section for each volume is 18 μm² per μm³ and ε is −4.1 + 7.0i for the polarisation that absorbs most. By 5 eV that cross-section has risen further, to 48. The sphere's plasmon needs ε₁ near −3.5 and a small ε₂.", "From 1.72 eV to 1.95 eV, ε₁ is negative for one polarisation and positive for another, and that is the widest of several such stretches. But to count as hyperbolic it has to be larger in size than ε₂ in both, and no such range is 0.05 eV wide. Within that stretch it comes nearest at 1.87 eV, where ε is 3.1 + 12i across c and −2.1 + 7.2i along c."]}, "run_times": {"this_property": ["r²SCAN single point with independent-particle optics (10 atoms, 392 k-points, 172 bands, k·p interpolation between the k-points): 3.1 min on 4 vCPUs (AMD EPYC)."]}}